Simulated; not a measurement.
{"formula": "LaMg2Au4Zn", "space_group": "R-3m", "property": "orbital make-up of the electronic states", "method": {"name": "r²SCAN, with Löwdin's projections of the states", "program": "our DFT code", "known_error": "In our tests on 61 crystals, our DFT code and VASP agreed within 0.05 eV on a centre and 1 point on a share nine times in ten, but another choice of orbitals often changes a share by 10 to 60% of itself, and typically moves a centre by 0.1 eV, or by 0.3 for an early metal's d and 0.7 for a metal's p."}, "notes": ["Our DFT code projects the states on free atoms' orbitals, made orthogonal by Löwdin's method, and our own script averages over energy, so counts and shares are approximate.", "A shell's centre is the mean energy of the middle 80% of its filled states, over all its element's atoms, and its marks are the means around their 10% and 90% points. Its count includes its share of the bonds, so a formally empty shell has one too.", "In our tests against measurement (in arXiv:1505.05245 and arXiv:2007.11150), r²SCAN put the d states of Zn and Cd 1.6 to 3.2 eV too high.", "Energies are from the Fermi level, and states are counted down to −12 eV, or −17 for La 5d and Zn 3d. A shell may have gaps between its marks, so its centre is a mean and needn't be a level. Weight in a distant band can pull a mark far out, and the centre too.", "Densities of states are of both spins, and are converged to about 5%, except beside narrow peaks and in dips. Those at the Fermi level are averaged over about 0.1 eV, so beside a steep edge they take in its tail.", "The d shell of La is wide enough to take in part of the neighbours' states, so its weight in the filled states and at the Fermi level can be too high.", "The f shell of La is empty in the free atom, so its count is mixed in from other states, and its weight in the filled states and at the Fermi level depends much on the projection.", "These states are calculated without spin–orbit coupling, which would split Au 5d."], "caution": "Some of these results are doubtful; see the notes after them.", "values": {"filled_shells": {"La 5d": {"electrons_per_atom": 2.3, "centre_eV": -2.3, "lower_mark_eV": -5.7, "upper_mark_eV": -0.2}, "La 4f": {"electrons_per_atom": 0.2, "centre_eV": -2.24, "lower_mark_eV": -5.3, "upper_mark_eV": -0.2}, "Au 5d": {"electrons_per_atom": 9.7, "centre_eV": -4.97, "lower_mark_eV": -6.1, "upper_mark_eV": -3.9}, "Zn 3d": {"electrons_per_atom": 10.0, "centre_eV": -7.75, "lower_mark_eV": -7.9, "upper_mark_eV": -6.7}}, "states_at_the_fermi_level_per_eV_per_atom": 0.47, "mean_states_per_eV_per_atom_in_ranges_from_the_fermi_level": {"−1.5 to 0 eV": 0.34, "−0.3 to 0 eV": 0.42, "0 to 0.3 eV": 0.43, "0 to 1.5 eV": 0.43}, "shares_at_the_fermi_level_percent": {"La 5d": 32, "Au 5d": 8, "La 4f": 2, "the rest": 57}, "states_at_the_fermi_level_per_eV_per_atom_of_its_element": {"La 5d": 1.22, "La 4f": 0.088, "Au 5d": 0.075, "Zn 3d": 0.005}}, "structure": {"cell": {"a": 4.528, "c": 27.216}, "sites": [["La", "3a", 0, 0, 0], ["Mg", "6c", 0, 0, 0.2351], ["Au", "6c", 0, 0, 0.1315], ["Au", "6c", 0, 0, 0.4004], ["Zn", "3b", 0, 0, 0.5]], "relaxed_in": "r²SCAN", "starting_structure": "a calculated one from the Alexandria database"}, "ground_state": {"method": "r²SCAN", "program": "our DFT code", "energy_above_hull_meV_per_atom": 72, "magnetic_order": "none"}, "notes_on_the_results": {"notes": ["Within 1.5 eV of the Fermi level the density of states, per eV and atom and averaged over about 0.1 eV, is highest (0.48) at +0.05 eV. Within 1.5 eV of the Fermi level it is lowest (0.24) at −0.90 eV.", "The rest of the states lies in shells that aren't named, such as most elements' outer s, or in no orbital, as between the atoms. At the Fermi level it is so large that the named shells are a poor description. Most metals' empty p shells aren't projected on, so their neighbours' counts and shares take in part of that weight."]}, "run_times": {"this_property": ["Our DFT code, r²SCAN single point with density of states (8 atoms, 9×9×9 k-mesh, 17×17×17 k-mesh for the density of states): 33 s on 16 vCPUs (AMD EPYC)."]}}